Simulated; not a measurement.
{"formula": "CdZnO2", "space_group": "P-4m2", "property": "lattice thermal conductivity", "of": {"temperature_K": 600}, "method": {"name": "the phonons' Boltzmann equation with three-phonon, four-phonon and isotope scattering, and wave-like tunnelling between branches, on forces from r²SCAN", "program": "The DFT code, phono3py 4.13 and FourPhonon 1.3, with our own scripts for the force constants", "known_error": "In our tests near 300 K, some in PBEsol, crystals that were too anharmonic for this method or had imaginary modes came out at 0.3 to 4 times the measured value."}, "notes": ["Cd and Zn are ordered here on sites with like surroundings, over which a real sample may mix them at random. The conductivity is the ordered model's. Scattering by disorder is left out, so the disordered alloy's may be several times lower, above all where it mixes unlike masses.", "Wavevectors q are in the reciprocal axes of the conventional cell.", "The remaining notes are on the crystal's structure and ground state.", "The gap of an oxide of Zn, Cd, In or tetravalent Sn in r²SCAN is often half the real one."], "caution": "Some of these results are doubtful; see the notes after them.", "structure": {"cell": {"a": 3.363, "c": 4.9}, "sites": [["Cd", "1a", 0, 0, 0], ["Zn", "1c", 0.5, 0.5, 0.5], ["O", "2g", 0, 0.5, 0.2851]], "relaxed_in": "r²SCAN", "starting_structure": "a calculated one from the Alexandria database"}, "values": {"conductivity_W_per_m_K": null}, "ground_state": {"method": "r²SCAN", "program": "dft", "energy_above_hull_meV_per_atom": 74, "magnetic_order": "none"}, "notes_on_the_results": {"notes": ["The conductivity isn't settled, since in displacements as large as thermal motion's at 600 K the cubic forces are 32.3% of the harmonic ones, and we trust force constants of the lattice at rest only up to 30%. Its phonons' widths are on average 2.9% of their frequencies. The fitted force constants give no imaginary phonon.", "The solution itself came to 6.85 W/(m K), as a mean over directions. That and the figures below may be far off, and count as no values. In our tests, crystals that were too anharmonic mostly came out at 0.4 to 0.9 times their measured conductivities, but CuI at 4 times. The force constants were fitted to the forces in 128 randomly displaced supercells, with Born charges found by perturbation theory with r²SCAN.", "By direction, the solution came to 7.78 W/(m K) in the plane of a and b, and 5.00 along c.", "The heat capacity is 2.84 MJ/(m³ K). In displacements as large as classical thermal motion's, the cubic forces are 32% of the harmonic ones. The strongest bonds set that figure, which says little of a loosely held atom. Over all the modes, most of which carry little heat, the phonons' widths are on average 2.9% of their frequencies. Four-phonon collisions make 25% of the scattering of those that carry the heat.", "Half of the heat is carried by phonons below 64 cm⁻¹, and nine tenths below 146, in a spectrum that reaches 521 and whose widest gap runs from 238 to 352. Half is carried by free paths of over 16 nm, in modes that hold 3.0% of the heat capacity. Half is carried by phonons that are faster than 2.3 km/s, and half by those that live longer than 7.1 ps. These medians follow whichever modes still carry the heat, so more scattering can raise them.", "By frequency, in steps of 20 cm⁻¹ from zero, the shares of the heat are 5, 17, 22, 19, 13, 8, 6, 2, 2 and 2%, with 5% above 200. By branch, counted from the lowest at each wavevector, the first 6 carry 18, 33, 24, 11, 9 and 2%, and the other 6 together 3%.", "These are the 8 modes with the largest shares of the heat on this mesh of 3,757 wavevectors, each with its number of equivalent wavevectors, its frequency, speed and lifetime, and their joint share: branch 3 at q = (1/17, 0, 0), ×4, 30 cm⁻¹, 5.1 km/s, 56 ps, 3.5%; branch 3 at q = (1/17, 0, 1/13), ×8, 44 cm⁻¹, 5.4 km/s, 28 ps, 3.3%; branch 2 at q = (1/17, 0, 0), ×4, 17 cm⁻¹, 2.9 km/s, 110 ps, 2.2%; branch 3 at q = (1/17, 1/17, 1/13), ×8, 47 cm⁻¹, 4.7 km/s, 20 ps, 1.6%; branch 3 at q = (0, 0, 1/13), ×2, 26 cm⁻¹, 5.0 km/s, 52 ps, 1.4%; branch 2 at q = (2/17, 1/17, 1/13), ×16, 33 cm⁻¹, 3.3 km/s, 20 ps, 1.3%; branch 3 at q = (2/17, 1/17, 1/13), ×16, 69 cm⁻¹, 4.5 km/s, 10 ps, 1.2%; branch 3 at q = (1/17, 1/17, 0), ×4, 38 cm⁻¹, 4.5 km/s, 28 ps, 1.2%. The modes nearest Γ also stand for the longer waves that the mesh misses, so their shares, and those of the lowest frequencies, depend on the mesh. The four-phonon rates are sampled at random, so the lifetime and share of a mode that is scattered mostly that way can be far off.", "It would be 39% higher without four-phonon scattering, 2% higher with one isotope of each element, and 6% lower by relaxation times, which treat every collision as resisting the flow. Tunnelling between modes gives 3% of it, or 0.19 W/(m K), which is left out of the shares of the heat above. Our own correction for the longest sound waves, which phono3py's mesh samples poorly, gives 7% of the conductivity. In grains of 100 nm, whose walls scatter every phonon, it is 5.24 W/(m K), or 76% as much. That includes 0.20 W/(m K) of tunnelling, which was calculated again with the walls' scattering added to the modes' widths. Of the heat in those grains, tunnelling aside, half is carried below 74 cm⁻¹ and nine tenths below 165, and the lowest three branches carry 69%. With tunnelling, the conductivity within such a grain is 6.01 W/(m K) along a, 6.01 along b and 3.70 along c.", "By the fitted force constants, the lowest optical mode at Γ is 97 cm⁻¹, moving the atoms mostly perpendicular to c, with 51% of its kinetic energy on Zn, 39% on Cd and 10% on O; and the lowest mode of the waves that double the cell, at R, is 50 cm⁻¹, moving the atoms mostly perpendicular to c, with 92% of its kinetic energy on Cd. A mode can be low because its atoms are heavy, so these shares needn't show which atom is held most loosely.", "A separate calculation of its harmonic spectrum, by frozen waves, found no imaginary mode at its own wavevectors.", "The remaining notes are on the crystal's structure and ground state.", "Another structure of this formula, one from Alexandria in space group Pna2_1, lies 33 meV per atom below the crystal."]}, "run_times": {"this_property": ["Drawing of randomly displaced supercells: 2 s on 4 vCPUs (Intel Xeon).", "r²SCAN single point, 130 runs: from 6 s (20 atoms, 72 k-points) to 43 s (32 atoms, 75 k-points) on 16 vCPUs (AMD EPYC), summing to 32 min.", "r²SCAN single point, 2 runs (16 atoms, 4×4×4 k-mesh): 16 to 17 s each on 4 vCPUs (AMD EPYC).", "r²SCAN DFPT permittivity and Born charges with their ground state (4 atoms, 640 k-points, further k-points of its own for the field's response): 57 s on 4 vCPUs (AMD EPYC).", "phono3py and FourPhonon, phonon Boltzmann transport with three-phonon scattering and randomly sampled four-phonon processes, after a fit of force constants to given forces (4 atoms, 3,757 three-phonon q-points): 2.2 min on 16 vCPUs (AMD EPYC).", "Together these used 9.2 vCPU-hours."]}}